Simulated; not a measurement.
{"material": "amorphous Hf₂₁Te₇₉ oxide", "family": "optical oxide films and glasses", "design": {"base": "Te", "second": "Hf", "second_percent": 21, "third": null, "third_percent": 0, "fourth": null, "fourth_percent": 0}, "nominal_atomic_percent": {"Hf": 7.0, "O": 66.67, "Te": 26.33}, "method": "One cell of this glass, which learned potentials quenched from the melt and DFT then relaxed. One cell's values scatter about the glass's. Springs kept the hot anions from pairing. So fast a quench leaves more disorder than a real glass has, and the composition may really crystallise or unmix. VASP then calculated the cells in r²SCAN+rVV10 at one k-point, without spin. A cell counts as relaxed if no force is over 0.15 eV/Å. A learned potential proposes how the ions follow a strain or a field, and directions in which it slides are pinned. That can leave one cell's modulus a fifth too high. The moduli are Voigt's averages, an upper bound. Neighbours are counted within 1.32 times the cation's usual distance to its three nearest anions, and their means are over the cations. The mean bond length averages each kind of bond's median. The formation energy is from the elements' crystals and molecules, whose runs had their own cutoff and k-meshes, with no correction. The electrons' responses are plain r²SCAN's. The spectrum is of independent electrons on a finer mesh, with the empty bands raised by HSE06's shift. Tauc's line is fitted where α is 30,000 to 200,000 per cm, and no gap is given where it ends well below the cells' lowest transitions. The index is at 633 nm, from ε∞ in a finite field, with that spectrum's dispersion.", "check_against_measurements": {"summary": "Against measurements on dense films and bulk glasses of oxides and oxynitrides, this method's mean error, and its root-mean-square error in a change, were: density 1% low and 5% (45 cases); Young's modulus 18% low and 21% (29 cases); index 1% high and 3% (34 cases); dielectric constant κ 3% low and 37% (76 cases); Tauc gap 13% low and 23% (31 cases, and 1 with no value). Over amorphous materials of all sorts, they were 1% high and 2% for 50 bond lengths, and 1% high and 13% for 53 coordination numbers. No formation energy or thermal conductivity was compared.", "properties": {"density": {"bar": "met", "least_change_taken_as_resolved": "12%"}, "Young's modulus": {"bar": "missed, with an error in a change of 21% (23% among films), against a bar of 11% and 64% for predicting no change", "least_change_taken_as_resolved": "26%"}, "refractive index": {"bar": "missed, with an error in a change of 4.1% among films, against a bar of 3.5% and 19% for predicting no change", "least_change_taken_as_resolved": "7%"}, "dielectric constant κ": {"bar": "missed, with an error in a change of 37% (45% among films), against a bar of 15% and 90% for predicting no change", "least_change_taken_as_resolved": "57%"}, "Tauc gap": {"bar": "missed, with an error in a change of 23%, against a bar of 9% and 39% for predicting no change", "least_change_taken_as_resolved": "26%"}, "mean bond length": {"bar": "missed, with an error in a change of 2.7% among films, against a bar of 2% and 22% for predicting no change", "least_change_taken_as_resolved": "4%"}, "mean coordination number": {"bar": "missed, with an error in a change of 13% (15% among films), against a bar of 10% and 69% for predicting no change", "least_change_taken_as_resolved": "17%"}}}, "atoms_in_the_cell": {"Hf": 7, "O": 66, "Te": 26}, "density_g_per_cm3": 5.908, "youngs_modulus_gpa": 46.811, "mean_coordination": 4.333, "mean_bond_length_angstrom": 1.97, "formation_energy_ev_per_atom": -1.649, "static_dielectric_constant": 16.253, "refractive_index": 2.087, "tauc_gap_ev": 3.699, "bulk_modulus_gpa": 36.898, "shear_modulus_gpa": 18.164, "electronic_dielectric_constant": 4.134, "hse06_gap_between_levels_at_gamma_ev": 3.54, "failures": [], "structure_from_the_learned_potential": {"cubic_cell_side_angstrom": 11.543, "positions_angstrom": {"Hf": [[5.256, 5.827, 5.948], [9.499, 10.104, 11.014], [5.347, 6.759, 0.823], [10.171, 0.215, 4.266], [8.683, 2.942, 2.47], [9.926, 8.001, 8.607], [8.868, 0.068, 7.803]], "O": [[5.578, 4.289, 4.669], [9.183, 6.968, 4.284], [3.622, 6.61, 5.09], [9.554, 11.048, 5.974], [2.081, 7.702, 9.366], [0.005, 8.173, 7.365], [6.877, 5.041, 7.111], [7.994, 2.55, 0.58], [10.179, 1.423, 2.178], [4.318, 10.818, 2.879], [9.021, 9.884, 8.902], [9.894, 4.265, 3.784], [11.336, 2.989, 7.022], [1.143, 0.82, 0.635], [11.118, 0.116, 7.995], [5.216, 6.015, 2.639], [7.557, 4.676, 2.778], [5.536, 1.846, 11.243], [6.862, 2.162, 2.973], [1.111, 5.579, 7.609], [8.839, 1.848, 4.448], [4.998, 4.064, 9.663], [4.525, 1.762, 6.653], [2.711, 8.795, 3.802], [6.64, 11.422, 4.418], [4.109, 4.587, 7.064], [3.345, 10.618, 6.734], [9.648, 5.101, 6.465], [7.417, 0.978, 6.803], [8.867, 10.789, 3.024], [6.682, 7.129, 5.17], [10.232, 0.423, 10.967], [0.948, 6.904, 5.129], [4.482, 0.64, 9.051], [0.664, 7.76, 2.478], [8.875, 7.922, 6.867], [10.9, 4.0, 9.445], [11.239, 9.306, 9.845], [5.18, 9.746, 8.844], [11.445, 10.302, 3.614], [8.624, 6.311, 8.855], [3.698, 5.818, 11.525], [7.204, 0.332, 9.374], [11.048, 6.652, 9.813], [0.757, 3.192, 2.15], [10.051, 6.752, 1.269], [9.021, 8.073, 10.616], [6.684, 9.352, 6.694], [5.046, 7.217, 7.544], [10.798, 9.62, 0.95], [7.867, 10.418, 0.5], [1.815, 1.182, 7.524], [6.238, 4.699, 0.421], [2.369, 3.118, 5.688], [3.517, 11.136, 0.158], [3.182, 4.202, 2.855], [0.755, 5.192, 0.267], [9.476, 1.88, 8.554], [7.314, 7.235, 0.893], [3.121, 1.506, 2.383], [6.656, 9.301, 2.732], [4.386, 8.328, 1.671], [9.912, 4.122, 1.159], [0.247, 1.402, 4.786], [1.99, 10.521, 9.06], [5.557, 6.984, 10.181]], "Te": [[2.259, 6.959, 3.704], [4.737, 9.045, 3.413], [1.611, 7.276, 6.98], [8.692, 6.421, 11.484], [11.246, 5.224, 1.884], [6.347, 8.313, 8.348], [2.634, 11.261, 1.757], [7.973, 8.52, 5.343], [6.773, 3.283, 10.828], [8.528, 5.264, 4.708], [2.551, 3.144, 1.493], [8.51, 4.67, 7.942], [3.27, 2.95, 7.414], [5.603, 4.143, 2.785], [11.351, 1.975, 8.681], [0.505, 3.184, 5.262], [10.655, 8.84, 2.665], [6.945, 1.645, 5.011], [7.157, 11.063, 2.273], [1.392, 10.928, 7.252], [5.706, 0.022, 10.466], [4.152, 5.745, 9.669], [0.72, 5.275, 9.774], [4.976, 11.39, 7.335], [1.497, 9.176, 10.346], [11.06, 1.757, 0.517]]}}, "structure_relaxed_by_dft": {"cubic_cell_side_angstrom": 11.648, "positions_angstrom": {"Hf": [[5.279, 5.893, 5.998], [9.587, 10.188, 11.134], [5.426, 6.779, 0.766], [10.275, 0.21, 4.324], [8.778, 2.966, 2.517], [10.011, 8.107, 8.672], [8.988, 0.083, 7.891]], "O": [[5.672, 4.405, 4.687], [9.257, 7.015, 4.366], [3.645, 6.67, 5.112], [9.714, 11.18, 6.059], [2.054, 7.796, 9.482], [0.014, 8.293, 7.458], [6.924, 5.146, 7.16], [8.059, 2.567, 0.629], [10.259, 1.448, 2.207], [4.386, 10.841, 2.895], [9.138, 9.996, 8.991], [9.959, 4.309, 3.835], [11.387, 2.956, 7.059], [1.113, 0.773, 0.756], [11.214, 0.17, 8.134], [5.274, 6.06, 2.601], [7.628, 4.721, 2.795], [5.655, 1.851, 11.307], [6.961, 2.228, 3.068], [1.079, 5.699, 7.666], [8.946, 1.847, 4.504], [5.126, 4.088, 9.723], [4.522, 1.762, 6.71], [2.786, 8.803, 3.699], [6.724, 11.572, 4.464], [4.157, 4.587, 7.073], [3.312, 10.773, 6.863], [9.683, 5.158, 6.522], [7.538, 0.93, 6.845], [8.945, 10.901, 3.088], [6.757, 7.164, 5.236], [10.34, 0.397, 11.121], [0.975, 7.07, 5.221], [4.595, 0.661, 9.099], [0.631, 7.824, 2.551], [8.975, 8.052, 6.917], [10.975, 4.098, 9.439], [11.324, 9.379, 9.966], [5.217, 9.846, 8.839], [11.521, 10.381, 3.638], [8.693, 6.412, 8.877], [3.775, 5.816, 11.6], [7.328, 0.317, 9.495], [11.116, 6.728, 9.861], [0.767, 3.243, 2.16], [10.124, 6.791, 1.253], [9.098, 8.154, 10.699], [6.727, 9.388, 6.703], [5.057, 7.299, 7.58], [10.868, 9.662, 0.973], [7.982, 10.514, 0.564], [1.805, 1.229, 7.655], [6.328, 4.694, 0.417], [2.337, 3.125, 5.784], [3.599, 11.382, 0.235], [3.193, 4.187, 2.952], [0.67, 5.223, 0.199], [9.545, 1.918, 8.669], [7.393, 7.266, 0.853], [3.067, 1.471, 2.541], [6.747, 9.413, 2.778], [4.54, 8.411, 1.56], [9.987, 4.143, 1.191], [0.25, 1.419, 4.832], [1.937, 10.622, 9.15], [5.637, 6.967, 10.239]], "Te": [[2.252, 7.0, 3.772], [4.822, 9.053, 3.331], [1.607, 7.392, 7.074], [8.79, 6.501, 11.554], [11.335, 5.26, 1.831], [6.358, 8.401, 8.355], [2.694, 11.343, 1.815], [8.042, 8.555, 5.384], [6.902, 3.299, 10.951], [8.613, 5.302, 4.759], [2.584, 3.11, 1.611], [8.539, 4.766, 8.001], [3.3, 2.978, 7.463], [5.706, 4.208, 2.822], [11.407, 2.064, 8.782], [0.488, 3.186, 5.332], [10.749, 8.915, 2.699], [7.053, 1.659, 5.084], [7.258, 11.167, 2.311], [1.348, 11.101, 7.368], [5.795, 0.055, 10.524], [4.24, 5.732, 9.753], [0.685, 5.36, 9.814], [4.973, 11.491, 7.376], [1.48, 9.277, 10.437], [11.173, 1.727, 0.554]]}}, "run_times": ["melt and quench on the learned potential PET-MAD-S 1.6 (with VASP's single points, to correct its pressure), 6 runs (99 to 102 atoms): 8,378 to 9,944 s each on 4 vCPUs (AMD EPYC).", "r²SCAN+rVV10 relaxation in VASP, 6 runs (99 to 102 atoms): 487 to 2,987 s each on 16 vCPUs (AMD EPYC, Intel Xeon).", "r²SCAN response to a field in VASP, 4 runs (99 to 102 atoms): 2,022 to 2,639 s each on 16 vCPUs (AMD EPYC).", "r²SCAN+rVV10 force constants in VASP, 4 runs (99 to 102 atoms): 553 to 1,057 s each on 16 vCPUs (AMD EPYC, Intel Xeon).", "r²SCAN+rVV10 elastic constants in VASP, 6 runs (99 to 102 atoms): 787 to 1,139 s each on 16 vCPUs (AMD EPYC, Intel Xeon).", "HSE06 levels in VASP, 4 runs (99 to 102 atoms): 146 to 288 s each on 16 vCPUs (AMD EPYC, Intel Xeon).", "r²SCAN optical spectrum in VASP, 4 runs (99 to 102 atoms): 608 to 1,183 s each on 16 vCPUs (AMD EPYC, Intel Xeon)."]}